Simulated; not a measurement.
{"formula": "C4H10N2O10Zn", "space_group": "C2/c", "property": "surface energy and band edges", "of": {"face": "(1 0 0)", "termination": "O, with 2 H at 0.61 Å beneath it as cut"}, "method": {"name": "r²SCAN+rVV10 on a slab, with HSE06 for the band edges that are marked so", "program": "dft", "known_error": "In our tests on ten faces, ionisation energies were on average 0.4 eV off in HSE06 and 0.8 in r²SCAN, and up to 1.1 and 1.7 too low (MgO), and seven faces' affinities 0.3 and 0.4 eV off on average, and up to 0.9 and 1.2; the surface energy is untested."}, "notes": ["Layers, chains or molecules can stay where the learned potential left them, with forces under the limit, so the outer atoms' moves are unsure.", "The cut breaks only hydrogen bonds, 5.7 H···O (1.74 Å) per nm², for the two new faces together.", "The slab is bare and stoichiometric. A learned potential (PET-OMat) chose its cut and starting positions, from which r²SCAN+rVV10 relaxed it, with its middle held. A reconstruction may have been missed.", "The remaining notes are on the crystal's structure and ground state.", "The gap in r²SCAN+rVV10 is typically 20 to 30% too narrow, by our tests."], "caution": "Some of these results are doubtful; see the notes after them.", "structure": {"cell": {"a": 13.507, "b": 7.086, "c": 9.852, "beta": 91.21}, "sites": [["N", "8f", 0.1539, 0.0829, 0.2736], ["H", "8f", 0.0295, 0.3759, 0.1209], ["H", "8f", 0.0617, 0.172, 0.4865], ["H", "8f", 0.1621, 0.2599, 0.9862], ["H", "8f", 0.174, 0.3561, 0.7622], ["H", "8f", 0.1711, 0.5117, 0.9788], ["Zn", "4e", 0, 0.8125, 0.25], ["C", "8f", 0.0238, 0.4031, 0.0116], ["C", "8f", 0.1259, 0.3893, 0.9512], ["O", "8f", 0.0392, 0.2658, 0.5526], ["O", "8f", 0.0807, 0.0311, 0.3474], ["O", "8f", 0.1107, 0.3827, 0.8062], ["O", "8f", 0.1574, 0.0241, 0.1563], ["O", "8f", 0.2176, 0.1885, 0.3252]], "relaxed_in": "r²SCAN+rVV10", "starting_structure": "a measured one from the Crystallography Open Database", "slab": {"atoms": 162, "thickness_A": 20.3, "surface_cell": {"a": 7.09, "b": 9.85, "gamma": 90.0}}}, "values": {"surface_energy_J_per_m2": 0.18, "ionisation_energy_eV": 7.34, "electron_affinity_eV": 3.38, "ionisation_energy_hse06_eV": 8.32, "electron_affinity_hse06_eV": 2.86, "gap_at_face_eV": 3.96, "tensile_surface_stress_averaged_over_directions_N_per_m": -0.3, "outer_atoms_move_out_from_slab_middle_A": {"O": -0.58}}, "ground_state": {"method": "r²SCAN+rVV10", "program": "dft", "energy_above_hull_meV_per_atom": 477, "magnetic_order": "none"}, "notes_on_the_results": {"notes": ["Relaxing moves H atoms by up to 1.1 Å, so the values are of a face that has rearranged, and may no longer end as it was cut."]}, "run_times": {"this_property": ["The learned potential PET-OMat, first guess at the structure, which DFT may not use (54 atoms): 20 s on 4 vCPUs (AMD EPYC).", "The learned potential PET-OMat, screening and relaxations of candidate slabs, 4 runs: from 3.0 min (at most 128 atoms, 1 face) to 14 min (at most 200 atoms, 5 faces) on 16 vCPUs (AMD EPYC), summing to 33 min.", "r²SCAN+rVV10 relaxation in a fixed cell, 5 runs (cell with vacuum): from 63 s (108 atoms, 6 k-points, 14 steps) to 3.0 min (162 atoms, 9 k-points, 10 steps) on 16 vCPUs (Intel Xeon), summing to 7.9 min.", "r²SCAN+rVV10 single point, 11 runs: from 9 s (54 atoms, 3×3×3 k-mesh) to 66 s (162 atoms, 9 k-points, cell with vacuum) on 16 vCPUs, summing to 4.1 min.", "r²SCAN+rVV10 single point with band energies, 4 runs: from 8 s (54 atoms, 18 k-points, bands at 1 k-point) to 2.0 min (162 atoms, 9 k-points, bands at 20 k-points, cell with vacuum) on 16 vCPUs (Intel Xeon), summing to 3.5 min.", "HSE06 single point with band energies (54 atoms, 18 k-points, bands at 2 k-points): 47 s on 16 vCPUs (Intel Xeon).", "HSE06 single point, 2 runs (108 atoms, 4 k-points, cell with vacuum): 81 to 89 s each on 16 vCPUs (Intel Xeon).", "Together these used 14 vCPU-hours.", "These runs were for 3 cuts of its faces together."]}}